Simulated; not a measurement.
{"formula": "ZrNbGa6", "space_group": "P4/mmm", "property": "plasma frequency and Fermi velocity", "method": {"name": "r²SCAN", "program": "The DFT code and BoltzTraP2 26.3.1", "known_error": "In our tests on 28 metals, its plasma frequencies missed the measured ones by 13% in the median and were mostly too high, most of all in the magnets Fe and FeSn, at 1.7 and 2.6 times the measured."}, "notes": ["BoltzTraP2 interpolated the bands from 147 irreducible k-points. The sums over the Fermi surface are at 300 K, without spin–orbit coupling. The plasma frequency is Drude's, unscreened. All electrons are taken to have one mean free path λ, which isn't calculated. Correlations that make electrons heavier are left out."], "values": {"plasma_frequency_eV": 3.39, "rms_fermi_velocity_1e5_m_per_s": 6.55, "resistivity_times_mean_free_path_1e-16_ohm_m2": 28.9, "lowest_plasma_frequency_eV": 3.08, "highest_plasma_frequency_eV": 3.54, "resistivity_times_mean_free_path_along_best_axis_1e-16_ohm_m2": 26.5, "resistivity_times_mean_free_path_along_worst_axis_1e-16_ohm_m2": 35.4}, "structure": {"cell": {"a": 3.83, "c": 8.944}, "sites": [["Zr", "1a", 0, 0, 0], ["Nb", "1d", 0.5, 0.5, 0.5], ["Ga", "1b", 0, 0, 0.5], ["Ga", "1c", 0.5, 0.5, 0], ["Ga", "4i", 0, 0.5, 0.2556]], "relaxed_in": "r²SCAN", "starting_structure": "a calculated one, made by putting other elements into a structure from the Materials Project or the Crystallography Open Database and relaxing it with the learned potential PET-OMat"}, "ground_state": {"method": "r²SCAN", "program": "dft", "energy_above_hull_meV_per_atom": 4, "magnetic_order": "none"}, "notes_on_the_results": {"notes": ["The plasma frequency is 3.54 eV in the ab plane and 3.08 along c, with a root mean square of 3.39. On their own k-mesh, these sums have 0.17 states per eV and atom at the Fermi level.", "The resistivity times λ is 26.5 × 10⁻¹⁶ Ω m² in the ab plane and 35.4 along c, with a harmonic mean of 28.9."]}, "run_times": {"this_property": ["r²SCAN single point with band energies, 2 runs (8 atoms, 300 k-points): 12 s (bands at 72 k-points) and 14 s (bands at 147 k-points) on 4 vCPUs (AMD EPYC).", "r²SCAN single point with band energies (8 atoms, 300 k-points, bands at 320 k-points): 13 s on 16 vCPUs (AMD EPYC).", "BoltzTraP2, band interpolation and Boltzmann transport, 2 runs (8 atoms, 3 bands): 5 s (72 irreducible k-points) and 5 s (147 irreducible k-points) on 4 vCPUs (AMD EPYC).", "Together these used 5.9 vCPU-minutes."]}}